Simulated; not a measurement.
{"formula": "Sr3ZnTa2O9", "space_group": "P-3m1", "property": "surface energy and band edges", "of": {"face": "(1 0 -1 1)", "termination": "half a plane of ZnO2, with SrO at 0.68 Å beneath it as cut"}, "method": {"name": "r²SCAN on a slab, with HSE06 for the band edges that are marked so", "program": "dft", "known_error": "In our tests on ten faces, ionisation energies were on average 0.4 eV off in HSE06 and 0.8 in r²SCAN, and up to 1.1 and 1.7 too low (MgO), and seven faces' affinities 0.3 and 0.4 eV off on average, and up to 0.9 and 1.2; the surface energy is untested."}, "notes": ["The band edges are the crystal's own, and leave out the face's states in the gap.", "The cut leaves half of one plane on each side, and a face that ends in a whole plane can have very different values.", "The cut breaks 24.8 Sr–O (2.82 to 2.88 Å), 6.2 Zn–O (2.06 Å) and 4.1 Ta–O (2.05 Å) bonds per nm², for the two new faces together.", "The slab is bare and stoichiometric. A learned potential (PET-OMat) chose its cut and starting positions, from which r²SCAN relaxed it, with its middle held. A reconstruction may have been missed.", "The remaining notes are on the crystal's structure and ground state.", "In a wide-gap oxide of Ti, V, Nb, Ta, Mo or W, the gap in r²SCAN is typically 0 to 15% below the measured edge of absorption, by our tests.", "With spin–orbit coupling a gap in r²SCAN is usually too narrow, so it needn't be nearer the real one than the gap without."], "caution": "Some of these results are doubtful; see the notes after them.", "structure": {"cell": {"a": 5.667, "c": 6.979}, "sites": [["Sr", "1a", 0, 0, 0], ["Sr", "2d", "1/3", "2/3", 0.3399], ["Zn", "1b", 0, 0, 0.5], ["Ta", "2d", "1/3", "2/3", 0.8228], ["O", "3e", 0.5, 0, 0], ["O", "6i", 0.1699, 0.8301, 0.6738]], "relaxed_in": "r²SCAN", "starting_structure": "a calculated one from the Materials Project", "slab": {"atoms": 150, "thickness_A": 20.1, "surface_cell": {"a": 5.67, "b": 17.06, "gamma": 90.0}}}, "values": {"surface_energy_J_per_m2": null, "ionisation_energy_eV": 5.96, "electron_affinity_eV": 2.08, "ionisation_energy_hse06_eV": 6.75, "electron_affinity_hse06_eV": 1.76, "gap_at_face_eV": 3.18, "filled_surface_states_above_valence_top_eV": 0.32, "empty_surface_states_below_conduction_bottom_eV": 0.39, "tensile_surface_stress_averaged_over_directions_N_per_m": 0.2, "outer_atoms_move_out_from_slab_middle_A": {"O": {"least": -0.52, "greatest": -0.32}, "Zn": -0.56}}, "ground_state": {"method": "r²SCAN", "program": "dft", "energy_above_hull_meV_per_atom": 0, "magnetic_order": "none"}, "notes_on_the_results": {"notes": ["Relaxed in a learned potential, the crystal would itself distort in this face's cell. That may have lowered the surface energy by up to 0.14 J/m², so it isn't given as a value. The slab's free planes may have distorted too, so its other values are less sure.", "Relaxing moves O atoms by up to 1.2 Å, so the values are of a face that has rearranged, and may no longer end as it was cut.", "The gap at the face isn't converged with thickness: a thinner slab's is at most 2.82 eV.", "The values leave out spin–orbit coupling, which takes the crystal's gap from 3.89 to 3.73 eV, and can move both band edges.", "Another cut of this face gives 1.12 J/m², as the mean of its two sides."]}, "run_times": {"this_property": ["The learned potential PET-OMat, first guess at the structure, which DFT may not use (15 atoms): 7 s on 4 vCPUs (Intel Xeon).", "The learned potential PET-OMat, screening and relaxations of candidate slabs, 3 runs (at most 128 atoms): from 4.1 min (1 face) to 13 min (13 faces) on 16 vCPUs, summing to 21 min.", "r²SCAN single point, 14 runs: from 10 s (30 atoms, 48 k-points) to 2.5 min (150 atoms, 6 k-points, cell with vacuum) on 16 vCPUs (AMD EPYC), summing to 15 min.", "r²SCAN single point, 3 runs (30 atoms): from 19 s (30 k-points) to 30 s (48 k-points) on 4 vCPUs (AMD EPYC), summing to 69 s.", "r²SCAN relaxation in a fixed cell, 8 runs (cell with vacuum): from 35 s (60 atoms, 6 k-points, 9 steps) to 3.9 min (150 atoms, 6 k-points, 11 steps) on 16 vCPUs (AMD EPYC), summing to 14 min.", "r²SCAN single point with band energies, 4 runs (cell with vacuum): from 74 s (90 atoms, 12 k-points, bands at 18 k-points) to 5.7 min (150 atoms, 6 k-points, bands at 17 k-points) on 16 vCPUs (AMD EPYC), summing to 17 min.", "r²SCAN single point with band energies (15 atoms, 36 k-points, bands at 1 k-point): 6 s on 4 vCPUs (AMD EPYC).", "HSE06 single point with band energies (15 atoms, 36 k-points, bands at 4 k-points): 18 s on 16 vCPUs (AMD EPYC).", "HSE06 single point, 3 runs (cell with vacuum): from 91 s (60 atoms, 6 k-points) to 3.1 min (90 atoms, 4 k-points) on 16 vCPUs (AMD EPYC), summing to 7.5 min.", "Together these used 20 vCPU-hours.", "These runs were for 4 cuts of its faces together."]}}